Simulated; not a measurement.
{"formula": "YPd2Bi", "space_group": "Fm-3m", "property": "surface energy and work function", "of": {"face": "(1 1 0)", "termination": "YPd2Bi, with YPd2Bi at 2.44 Å beneath it as cut"}, "method": {"name": "r²SCAN on a slab", "program": "dft", "known_error": "In our r²SCAN tests, work functions were 0.2 eV too low on average and up to 0.7 (37 faces of 16 crystals), and five elements' mean surface energies within 21% of measurement; compounds' are untested."}, "notes": ["The surface stress is rough: in our test on one face of a metal, it went from 0.8 to 1.9 N/m with the mesh and the thickness.", "The cut breaks 11.9 Pd–Bi (2.98 Å), 11.9 Y–Bi (3.45 Å) and 11.9 Y–Pd (2.98 Å) bonds per nm², besides 11.9 Pd–Pd (3.45 Å) contacts, for the two new faces together.", "The slab is bare and stoichiometric. A learned potential (PET-OMat) chose its cut and starting positions, from which r²SCAN relaxed it, with its middle held. A reconstruction may have been missed, and no other thickness was tried.", "The values leave out spin–orbit coupling."], "caution": "Some of these results are doubtful; see the notes after them.", "structure": {"cell": {"a": 6.893}, "sites": [["Y", "4a", 0, 0, 0], ["Pd", "8c", 0.25, 0.25, 0.25], ["Bi", "4b", 0.5, 0.5, 0.5]], "relaxed_in": "r²SCAN", "starting_structure": "a calculated one from the Materials Project", "slab": {"atoms": 24, "thickness_A": 14.6, "surface_cell": {"a": 4.87, "b": 6.89, "gamma": 90.0}}}, "values": {"surface_energy_J_per_m2": 0.9, "work_function_eV": 3.74, "tensile_surface_stress_averaged_over_directions_N_per_m": 1.8, "outer_atoms_move_out_from_slab_middle_A": {"Y": 0.0, "Pd": -0.22, "Bi": 0.13}}, "ground_state": {"method": "r²SCAN", "program": "dft", "energy_above_hull_meV_per_atom": 107, "magnetic_order": "none"}, "notes_on_the_results": {"notes": ["Relaxed in a learned potential, the crystal itself gains a little by distorting, which may have lowered this surface energy by up to 0.05 J/m²."]}, "run_times": {"this_property": ["The learned potential PET-OMat, first guess at the structure, which DFT may not use (4 atoms): 9 s on 4 vCPUs (Intel Xeon).", "The learned potential PET-OMat, screening and relaxations of candidate slabs, 3 runs (at most 112 atoms): from 33 s (1 face) to 89 s (8 faces) on 16 vCPUs (Intel Xeon), summing to 2.8 min.", "r²SCAN relaxation in a fixed cell, 4 runs (cell with vacuum): from 29 s (20 atoms, 64 k-points, 5 steps) to 66 s (40 atoms, 32 k-points, 6 steps) on 16 vCPUs (AMD EPYC), summing to 3.0 min.", "r²SCAN single point, 6 runs: from 25 s (20 atoms, 144 k-points, cell with vacuum) to 75 s (32 atoms, 84 k-points, cell with vacuum) on 16 vCPUs (AMD EPYC), summing to 4.4 min.", "r²SCAN single point, 2 runs (4 atoms): 35 s (2,736 k-points) and 54 s (2,592 k-points) on 4 vCPUs (AMD EPYC).", "Together these used 2.8 vCPU-hours.", "These runs were for 4 cuts of its faces together."]}}